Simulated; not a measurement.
{"formula": "NbP4O12", "space_group": "C2/c", "property": "magnetic ground state among collinear orders", "method": {"name": "r²SCAN", "program": "dft", "known_error": "On insulators without a U in our tests, it told rightly whether a magnet has a net moment or is an antiferromagnet in 124 of 135, missed measured ordered moments by 0.4 μB on average, and gave an order to 9 of 22 that really have none. Its competing phases and elements may have used any of our builds. Put on one zero, their energies agreed within 0.13 meV per atom in nine of ten, but about one magnetic run in fifty ended in another state."}, "notes": ["The moments are spins alone, and a site's is that within a sphere whose radius is about 0.4 of its atom's shortest bond. That holds only a third to three quarters of a 4d or 5d ion's spin."], "caution": "Some of these results are doubtful; see the notes after them.", "structure": {"cell": {"a": 11.952, "b": 8.305, "c": 10.176, "beta": 117.49}, "sites": [["Nb", "4c", 0.25, 0.25, 0], ["P", "8f", 0.0161, 0.2392, 0.4736], ["P", "8f", 0.176, 0.002, 0.6973], ["O", "8f", 0.0444, 0.3797, 0.4109], ["O", "8f", 0.0482, 0.0938, 0.1458], ["O", "8f", 0.0689, 0.2508, 0.95], ["O", "8f", 0.1426, 0.1512, 0.5891], ["O", "8f", 0.2316, 0.3988, 0.826], ["O", "8f", 0.2168, 0.0595, 0.8518]], "relaxed_in": "r²SCAN", "starting_structure": "a calculated one from the Materials Project"}, "values": {"magnetic_order": "antiferromagnetic", "kind_of_order_is_decided_in_this_method": true, "net_moment_μB_per_formula_unit": 0.0, "site_moments_μB": {"Nb": [0.48, -0.48]}, "list_of_orders": [{"order": "spins opposed in none of the Nb–Nb pairs at 5.79 Å, all at 6.57 Å and all at 7.28 Å", "energy_meV_per_magnetic_atom": -2.1}, {"order": "the ground state's order (spins opposed in all of the Nb–Nb pairs at 5.79 Å, all at 6.57 Å and none at 7.28 Å)", "energy_meV_per_magnetic_atom": -2.1}, {"order": "spins opposed in half of the Nb–Nb pairs at 5.79 Å, half at 6.57 Å and none at 7.28 Å", "energy_meV_per_magnetic_atom": -1.0}, {"order": "spins opposed in half of the Nb–Nb pairs at 5.79 Å, half at 6.57 Å and all at 7.28 Å", "energy_meV_per_magnetic_atom": -1.0}, {"order": "parallel spins", "energy_meV_per_magnetic_atom": 0}]}, "ground_state": {"method": "r²SCAN", "program": "dft", "energy_above_hull_meV_per_atom": 40}, "notes_on_the_results": {"notes": ["By their coarse meshes of k-points, the list's energies can be several meV off.", "Another structure of this formula, one from the Materials Project in space group C2/c too but with its atoms arranged differently, lies 24 meV per atom below the crystal.", "Spins are opposed in all of the Nb–Nb pairs at 5.79 Å and in all at 6.57 Å. The spins form alternating (001) layers, 4.5 Å apart.", "This is the lowest state found from seven collinear starts. The list's distances and energies, per Nb, are from rougher runs with fewer k-points, on the structure relaxed from parallel spins. With the full k-points, and relaxed only where that promised a gain, this state lies 2.1 meV per Nb below parallel spins. Relaxing this order promised next to no gain, so its structure is the one to which the parallel start relaxed. The list leaves out further states, from +0.1 up.", "Without a U, the gap in r²SCAN of a compound with moments on an open d shell can be several times too narrow."]}}